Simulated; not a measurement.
{"formula": "Ta3SiC", "space_group": "Cmcm", "property": "electric field gradients and quadrupole couplings", "method": {"name": "r²SCAN", "program": "dft", "known_error": "In our tests on 74 crystals, 83 quadrupole couplings of various elements lay typically 10% from the measured ones, and within 25% four times in five, though small ones can be far off."}, "notes": ["The gradients are for atoms at rest. Vzz is the tensor's principal value of largest size. A coupling is the size of eQVzz/h, for the isotope's tabulated quadrupole moment Q (Stone, IAEA, INDC(NDS)-0833, 2021). A site's number counts its element's sites in the structure's order.", "Spin–orbit coupling is left out, which can move the gradients at and beside Ta. In our tests it moved some heavy elements' by next to nothing, and Bi's in Bi₂Se₃ by over half."], "caution": "Some of these results are doubtful; see the notes after them.", "structure": {"cell": {"a": 3.315, "b": 10.414, "c": 8.204}, "sites": [["Ta", "4c", 0, 0.0568, 0.25], ["Ta", "8f", 0, 0.3631, 0.0547], ["Si", "4c", 0, 0.7444, 0.25], ["C", "4a", 0, 0, 0]], "relaxed_in": "r²SCAN", "starting_structure": "a calculated one from the Open Quantum Materials Database"}, "values": {"sites": {"Ta1": {"Vzz_1e21_V_per_m2": -37.3, "asymmetry": 0.54, "Vzz_axis": "along c", "isotope": "181Ta", "quadrupole_coupling_size_MHz": 2858, "highest_NQR_line_MHz": 593}, "Ta2": {"Vzz_1e21_V_per_m2": 7.23, "asymmetry": 0.6, "Vzz_axis": "at 71° to its shortest bond (to C)", "isotope": "181Ta", "quadrupole_coupling_size_MHz": 554, "highest_NQR_line_MHz": 114}, "Si": {"Vzz_1e21_V_per_m2": 0.69, "asymmetry": 0.55}, "C": {"Vzz_1e21_V_per_m2": -1.18, "asymmetry": 0.54}}}, "ground_state": {"method": "r²SCAN", "program": "dft", "energy_above_hull_meV_per_atom": 12, "magnetic_order": "none"}, "notes_on_the_results": {"notes": ["By Löwdin's projections, Ta1's d orbitals hold 4.04 electrons, and dxy + dx²−y² − (dxz + dyz)/2 − dz² is +0.03, with z along the axis of Vzz; Ta2's d orbitals hold 4.08 electrons, and dxy + dx²−y² − (dxz + dyz)/2 − dz² is −0.07, with z along the axis of Vzz. These counts move charge from anions to cations, so they compare only between sites with like neighbours, and to about 0.03 electron. A positive imbalance makes Vzz more positive, but uneven p orbitals, which aren't counted, often outweigh it.", "At Si and C, a coarser mesh of k-points may change the gradient by up to a quarter, or by 0.04 × 10²¹ V/m² where it is small."]}, "run_times": {"this_property": ["r²SCAN single point with electric field gradients, 2 runs (10 atoms): 7 s (1,280 k-points) and 21 s (3,024 k-points) on 16 vCPUs (AMD EPYC).", "r²SCAN single point (10 atoms, 600 k-points): 27 s on 4 vCPUs (AMD EPYC).", "Together these used 9.3 vCPU-minutes."]}}